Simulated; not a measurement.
{"formula": "NiAu6Zn5", "space_group": "Immm", "property": "Mössbauer parameters", "of": {"nucleus": "197Au"}, "method": {"name": "r²SCAN", "program": "dft", "known_error": "Those of linear gold(I) were 11 to 38% too small, and those of square-planar gold(III) up to 1.9 mm/s off, most of all where the measured one is near zero."}, "notes": ["Spin–orbit coupling is left out, which can move the gradients at and beside Au. In our tests it moved some heavy elements' by next to nothing, and Bi's in Bi₂Se₃ by over half."], "caution": "Some of these results are doubtful; see the notes after them.", "structure": {"cell": {"a": 4.35, "b": 6.447, "c": 13.078}, "sites": [["Ni", "2a", 0, 0, 0], ["Au", "4h", 0, 0.2534, 0.5], ["Au", "8l", 0, 0.2476, 0.1653], ["Zn", "2d", 0.5, 0, 0.5], ["Zn", "4i", 0, 0, 0.3337], ["Zn", "4j", 0.5, 0, 0.1648]], "relaxed_in": "r²SCAN", "starting_structure": "a calculated one from the Alexandria database"}, "values": {"sites": {"Au1": {"isomer_shift_mm_per_s": null, "quadrupole_splitting_mm_per_s": -0.76, "Vzz_1e21_V_per_m2": -7.03, "asymmetry": 0.35, "Vzz_axis": "along a"}, "Au2": {"isomer_shift_mm_per_s": null, "quadrupole_splitting_mm_per_s": -0.78, "Vzz_1e21_V_per_m2": -6.95, "asymmetry": 0.6, "Vzz_axis": "at 12° to its shortest bond (to Ni)"}}}, "ground_state": {"method": "r²SCAN", "program": "dft", "energy_above_hull_meV_per_atom": 32, "magnetic_order": "none"}, "notes_on_the_results": {"notes": ["The parameters are for atoms at rest. Velocities are for the γ ray of 77.3 keV. The splitting has the sign of eQVzz, for the ground level's tabulated quadrupole moment Q of +547 mb (Stone, IAEA, INDC(NDS)-0833, 2021). A site's number counts its element's sites in the structure's order.", "At Au1 the isomer shift comes out as +1.83 mm/s.", "At Au2 the isomer shift comes out as +2.02 mm/s.", "At Au2, a coarser mesh of k-points changes the quadrupole splitting by 0.04 mm/s.", "By Löwdin's projections in the DFT code, Au1's d orbitals hold 9.77 electrons, and dxy + dx²−y² − (dxz + dyz)/2 − dz² is 0.00, with z along the axis of Vzz; Au2's d orbitals hold 9.78 electrons, and dxy + dx²−y² − (dxz + dyz)/2 − dz² is 0.00, with z along the axis of Vzz. These counts move charge from anions to cations, so they compare only between sites with like neighbours, and to about 0.03 electron. A positive imbalance makes Vzz more positive, but uneven p orbitals, which aren't counted, often outweigh it.", "The isomer shift is against a source in Pt, from the density at the nucleus by a straight line that is fitted to the measured shifts of 12 sites. It misses those by nearly a fifth of their range, so the shift isn't given as a value."]}, "run_times": {"this_property": ["r²SCAN single point with electric field gradients (12 atoms, 1,024 k-points): 48 s on 4 vCPUs (Intel Xeon).", "r²SCAN single point with electric field gradients on a coarser k-mesh as a check (12 atoms, 480 k-points): 36 s on 4 vCPUs (Intel Xeon).", "r²SCAN single point (12 atoms, 480 k-points): 53 s on 4 vCPUs (AMD EPYC).", "Together these used 9.1 vCPU-minutes."]}}